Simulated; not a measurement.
{"series": "Wet etching by water, with 1 further water molecule: Si–NHSiH₃, with OH or F on the centre", "what_changes": "the number of F groups on the centre", "about": "These values are gathered from the members' own records, and the series may have further members that aren't given here. A pair of members is compared in the methods that have both. The methods disagree on it if two put it in opposite orders, each by more than any stated margin, and it's otherwise too close to tell if one is within that margin. Signs are counted likewise. A percentage is null where the mean size is within the margin. Agreement between methods doesn't show that they're right.", "quantities": [{"quantity": "the free-energy barrier at 25 °C, in kJ/mol, as the largest rise from the separate reactants, their complex or an intermediate", "methods_and_checks": ["Each cluster is a free molecule, whose name gives the bond that breaks after a dash, or as atoms 1 and 2 of its SMILES, and one step's rate isn't a film's etch rate. The functionals' values are def2-TZVPD single points by PySCF 2.15.1, in SMD water unless another continuum is named, on B3LYP-D4's structures, which a learned potential proposed, and with B3LYP-D4's vibrations. Any CCSD(T) is Psi4 1.11's DLPNO, with MP2's correction to the basis limit and ωB97M-V's solvation. The separate reactants are the cluster alone, and the etchant with its waters, each at 1 mol/L but for water, which is pure. Every method's barrier is along the path whose top is the lowest found by ωB97M-V, though it may start from a minimum beside that path, and every method's highest free energy is on that same path, which needn't be the lowest by the other methods. These calculations missed their check against measurements. ωB97M-V's barriers are 13 kJ/mol (17%) off on average for molecules in water, and order 49 of 53 clearly different pairs rightly, but its differences are about as far off as the measured ones are large. Against films' etch rates it's 27 kJ/mol (30%) off for Si, Ge and their compounds, and 44 (54%) too low for metals' oxides. It orders only 24 of 35 clear pairs of films rightly, and wrongly makes nitride faster than silica in dilute HF, and Ge slower than Si in H₂O₂."], "members": [{"member": "Si(OH)₃–NHSiH₃", "note": "Associative.", "ωB97M-V": 98.7, "PBE0-D3(BJ)": 91.6, "r²SCAN-D4": 80.8, "LC-ωPBE-D3(BJ)": 95.8, "CCSD(T)": 109.0, "ωB97M-V in C-PCM": 102.5}, {"member": "SiF₃–NHSiH₃", "note": "Associative.", "ωB97M-V": 56.9, "PBE0-D3(BJ)": 55.7, "r²SCAN-D4": 47.9, "LC-ωPBE-D3(BJ)": 55.6, "CCSD(T)": 69.8, "ωB97M-V in C-PCM": 67.4}], "agreement": {"margin": 4.0, "all methods": {"on_each_member's_sign": {"agree": 2, "disagree": 0}, "on_each_pair's_order": {"agree": 1, "disagree": 0}}, "PBE0-D3(BJ) against ωB97M-V": {"on_each_member's_sign": {"agree": 2, "disagree": 0}, "on_each_pair's_order": {"agree": 1, "disagree": 0}, "mean_difference": -4.15, "mean_absolute_difference_as_percent_of_the_mean_size": 5.3, "mean_absolute_difference_in_changes_between_members_as_percent_of_their_mean_size": 14.1}, "r²SCAN-D4 against ωB97M-V": {"on_each_member's_sign": {"agree": 2, "disagree": 0}, "on_each_pair's_order": {"agree": 1, "disagree": 0}, "mean_difference": -13.5, "mean_absolute_difference_as_percent_of_the_mean_size": 17.3, "mean_absolute_difference_in_changes_between_members_as_percent_of_their_mean_size": 21.3}, "LC-ωPBE-D3(BJ) against ωB97M-V": {"on_each_member's_sign": {"agree": 2, "disagree": 0}, "on_each_pair's_order": {"agree": 1, "disagree": 0}, "mean_difference": -2.1, "mean_absolute_difference_as_percent_of_the_mean_size": 2.7, "mean_absolute_difference_in_changes_between_members_as_percent_of_their_mean_size": 3.8}, "CCSD(T) against ωB97M-V": {"on_each_member's_sign": {"agree": 2, "disagree": 0}, "on_each_pair's_order": {"agree": 1, "disagree": 0}, "mean_difference": 11.6, "mean_absolute_difference_as_percent_of_the_mean_size": 14.9, "mean_absolute_difference_in_changes_between_members_as_percent_of_their_mean_size": 6.2}, "ωB97M-V in C-PCM against ωB97M-V": {"on_each_member's_sign": {"agree": 2, "disagree": 0}, "on_each_pair's_order": {"agree": 1, "disagree": 0}, "mean_difference": 7.15, "mean_absolute_difference_as_percent_of_the_mean_size": 9.2, "mean_absolute_difference_in_changes_between_members_as_percent_of_their_mean_size": 16.0}}}, {"quantity": "the path's highest free energy above the separate reactants at 25 °C, in kJ/mol", "methods_and_checks": ["Each cluster is a free molecule, whose name gives the bond that breaks after a dash, or as atoms 1 and 2 of its SMILES, and one step's rate isn't a film's etch rate. The functionals' values are def2-TZVPD single points by PySCF 2.15.1, in SMD water unless another continuum is named, on B3LYP-D4's structures, which a learned potential proposed, and with B3LYP-D4's vibrations. Any CCSD(T) is Psi4 1.11's DLPNO, with MP2's correction to the basis limit and ωB97M-V's solvation. The separate reactants are the cluster alone, and the etchant with its waters, each at 1 mol/L but for water, which is pure. Every method's barrier is along the path whose top is the lowest found by ωB97M-V, though it may start from a minimum beside that path, and every method's highest free energy is on that same path, which needn't be the lowest by the other methods. These calculations missed their check against measurements. ωB97M-V's barriers are 13 kJ/mol (17%) off on average for molecules in water, and order 49 of 53 clearly different pairs rightly, but its differences are about as far off as the measured ones are large. Against films' etch rates it's 27 kJ/mol (30%) off for Si, Ge and their compounds, and 44 (54%) too low for metals' oxides. It orders only 24 of 35 clear pairs of films rightly, and wrongly makes nitride faster than silica in dilute HF, and Ge slower than Si in H₂O₂."], "members": [{"member": "Si(OH)₃–NHSiH₃", "ωB97M-V": 98.7, "PBE0-D3(BJ)": 91.6, "r²SCAN-D4": 80.8, "LC-ωPBE-D3(BJ)": 95.8, "CCSD(T)": 109.0, "ωB97M-V in C-PCM": 102.5}, {"member": "SiF₃–NHSiH₃", "ωB97M-V": 56.9, "PBE0-D3(BJ)": 55.7, "r²SCAN-D4": 47.9, "LC-ωPBE-D3(BJ)": 55.6, "CCSD(T)": 69.8, "ωB97M-V in C-PCM": 67.4}], "agreement": {"margin": 4.0, "all methods": {"on_each_member's_sign": {"agree": 2, "disagree": 0}, "on_each_pair's_order": {"agree": 1, "disagree": 0}}, "PBE0-D3(BJ) against ωB97M-V": {"on_each_member's_sign": {"agree": 2, "disagree": 0}, "on_each_pair's_order": {"agree": 1, "disagree": 0}, "mean_difference": -4.15, "mean_absolute_difference_as_percent_of_the_mean_size": 5.3, "mean_absolute_difference_in_changes_between_members_as_percent_of_their_mean_size": 14.1}, "r²SCAN-D4 against ωB97M-V": {"on_each_member's_sign": {"agree": 2, "disagree": 0}, "on_each_pair's_order": {"agree": 1, "disagree": 0}, "mean_difference": -13.5, "mean_absolute_difference_as_percent_of_the_mean_size": 17.3, "mean_absolute_difference_in_changes_between_members_as_percent_of_their_mean_size": 21.3}, "LC-ωPBE-D3(BJ) against ωB97M-V": {"on_each_member's_sign": {"agree": 2, "disagree": 0}, "on_each_pair's_order": {"agree": 1, "disagree": 0}, "mean_difference": -2.1, "mean_absolute_difference_as_percent_of_the_mean_size": 2.7, "mean_absolute_difference_in_changes_between_members_as_percent_of_their_mean_size": 3.8}, "CCSD(T) against ωB97M-V": {"on_each_member's_sign": {"agree": 2, "disagree": 0}, "on_each_pair's_order": {"agree": 1, "disagree": 0}, "mean_difference": 11.6, "mean_absolute_difference_as_percent_of_the_mean_size": 14.9, "mean_absolute_difference_in_changes_between_members_as_percent_of_their_mean_size": 6.2}, "ωB97M-V in C-PCM against ωB97M-V": {"on_each_member's_sign": {"agree": 2, "disagree": 0}, "on_each_pair's_order": {"agree": 1, "disagree": 0}, "mean_difference": 7.15, "mean_absolute_difference_as_percent_of_the_mean_size": 9.2, "mean_absolute_difference_in_changes_between_members_as_percent_of_their_mean_size": 16.0}}}, {"quantity": "the free energy of the whole reaction with the neutral reagent, between separate molecules with no explicit water at 25 °C, in kJ/mol", "methods_and_checks": ["Each cluster is a free molecule, whose name gives the bond that breaks after a dash, or as atoms 1 and 2 of its SMILES, and one step's rate isn't a film's etch rate. The functionals' values are def2-TZVPD single points by PySCF 2.15.1, in SMD water unless another continuum is named, on B3LYP-D4's structures, which a learned potential proposed, and with B3LYP-D4's vibrations. Any CCSD(T) is Psi4 1.11's DLPNO, with MP2's correction to the basis limit and ωB97M-V's solvation. The separate reactants are the cluster alone, and the etchant with its waters, each at 1 mol/L but for water, which is pure.", "Against eight measured equilibria, ωB97M-V's net reactions are 28 kJ/mol (109%) too favourable for the four in which HF replaces a borate's OH, and 6 (47%) off on average for the rest."], "members": [{"member": "Si(OH)₃–NHSiH₃", "ωB97M-V": -37.4, "PBE0-D3(BJ)": -35.2, "r²SCAN-D4": -40.4, "LC-ωPBE-D3(BJ)": -33.6, "CCSD(T)": -36.3, "ωB97M-V in C-PCM": -41.5}, {"member": "SiF₃–NHSiH₃", "ωB97M-V": -30.4, "PBE0-D3(BJ)": -28.5, "r²SCAN-D4": -34.3, "LC-ωPBE-D3(BJ)": -26.5, "CCSD(T)": -30.7, "ωB97M-V in C-PCM": -35.9}], "agreement": {"margin": 4.0, "all methods": {"on_each_member's_sign": {"agree": 2, "disagree": 0}, "on_each_pair's_order": {"agree": 1, "disagree": 0}}, "PBE0-D3(BJ) against ωB97M-V": {"on_each_member's_sign": {"agree": 2, "disagree": 0}, "on_each_pair's_order": {"agree": 1, "disagree": 0}, "mean_difference": 2.05, "mean_absolute_difference_as_percent_of_the_mean_size": 6.0, "mean_absolute_difference_in_changes_between_members_as_percent_of_their_mean_size": 4.3}, "r²SCAN-D4 against ωB97M-V": {"on_each_member's_sign": {"agree": 2, "disagree": 0}, "on_each_pair's_order": {"agree": 1, "disagree": 0}, "mean_difference": -3.45, "mean_absolute_difference_as_percent_of_the_mean_size": 10.2, "mean_absolute_difference_in_changes_between_members_as_percent_of_their_mean_size": 12.9}, "LC-ωPBE-D3(BJ) against ωB97M-V": {"on_each_member's_sign": {"agree": 2, "disagree": 0}, "on_each_pair's_order": {"agree": 1, "disagree": 0}, "mean_difference": 3.85, "mean_absolute_difference_as_percent_of_the_mean_size": 11.4, "mean_absolute_difference_in_changes_between_members_as_percent_of_their_mean_size": 1.4}, "CCSD(T) against ωB97M-V": {"on_each_member's_sign": {"agree": 2, "disagree": 0}, "on_each_pair's_order": {"agree": 1, "disagree": 0}, "mean_difference": 0.4, "mean_absolute_difference_as_percent_of_the_mean_size": 2.1, "mean_absolute_difference_in_changes_between_members_as_percent_of_their_mean_size": 20.0}, "ωB97M-V in C-PCM against ωB97M-V": {"on_each_member's_sign": {"agree": 2, "disagree": 0}, "on_each_pair's_order": {"agree": 1, "disagree": 0}, "mean_difference": -4.8, "mean_absolute_difference_as_percent_of_the_mean_size": 14.2, "mean_absolute_difference_in_changes_between_members_as_percent_of_their_mean_size": 20.0}}}]}